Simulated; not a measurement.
{"series": "A free film of α (corundum, R-3c) Ga2O3 with (0001) faces, 6 layers of cations thick, at its crystal's own lattice, with both faces ended alike", "what_changes": "the ending", "about": "These values are gathered from the members' own records, and the series may have further members that aren't given here. A pair of members is compared in the methods that have both. The methods disagree on it if two put it in opposite orders, each by more than any stated margin, and it's otherwise too close to tell if one is within that margin. Signs are counted likewise. A percentage is null where the mean size is within the margin. Agreement between methods doesn't show that they're right.", "quantities": [{"quantity": "the film's gap, in eV", "methods_and_checks": [{"for": ["bare"], "about": "Single points, in VASP unless another code is named, on r²SCAN+rVV10 structures that the learned potential PET-MAD searched, at 0 K with static nuclei. One-shot HSE06 is HSE06's energy and levels on r²SCAN+rVV10's orbitals, without self-consistency. The crystals' ionisation energies in HSE06, one-shot or self-consistent, against 9 from photoemission on oxides and GaN: 7% off on average (our mark is 10%), and 3 are too large in size; the changes between them are 71% off (mark 50%), and 24 of 27 go the right way. This missed our marks. A search with twice the effort, from another seed, found a lower form, by over 0.02 J/m², in 0 of 40 bare films that keep their phase. The largest gain was 0.00 J/m², or 0% of their mean surface energy. The records give the forms so found, but a film with no such start may have missed as much. One-shot gaps are wider than self-consistent ones by 10% in TiO2, 32% in CeO2, and within 5% of them in our other compounds that had both."}, {"for": ["1 × (H2O taken up) on each face", "2 × (H2O taken up) on each face", "1 × (HF taken up) on each face"], "about": "Single points, in VASP unless another code is named, on r²SCAN+rVV10 structures that the learned potential PET-MAD searched, at 0 K with static nuclei. One-shot HSE06 is HSE06's energy and levels on r²SCAN+rVV10's orbitals, without self-consistency. The crystals' ionisation energies in HSE06, one-shot or self-consistent, against 9 from photoemission on oxides and GaN: 7% off on average (our mark is 10%), and 3 are too large in size; the changes between them are 71% off (mark 50%), and 24 of 27 go the right way. This missed our marks. A search with twice the effort, from another seed, found a lower form, by over 0.02 J/m², in 3 of 34 films with an ending or moved ions that keep their phase. The largest gain was 0.09 J/m², or 8% of their mean surface energy. The records give the forms so found, but a film with no such start may have missed as much. With hydrogen on the faces, the levels depend on which of several nearly tied arrangements is lowest. In 33 of our first 94 watered films with several forms, those within 0.1 eV of each other differed by over 0.5 eV in the vacuum's step, and by up to 1.9 eV, or 30% of an ionisation energy. One-shot gaps are wider than self-consistent ones by 10% in TiO2, 32% in CeO2, and within 5% of them in our other compounds that had both."}], "members": [{"member": "bare", "r²SCAN+rVV10": 3.51, "one-shot HSE06": 4.63}, {"member": "1 × (H2O taken up) on each face", "r²SCAN+rVV10": 3.56, "one-shot HSE06": 4.8}, {"member": "2 × (H2O taken up) on each face", "note": "Some of its molecules are on no cation, and its levels depend on how those are turned, so they aren't compared."}, {"member": "1 × (HF taken up) on each face", "r²SCAN+rVV10": 3.69, "one-shot HSE06": 4.84}], "agreement": {"margin": 0.05, "one-shot HSE06 against r²SCAN+rVV10": {"on_each_member's_sign": {"agree": 3, "disagree": 0}, "on_each_pair's_order": {"agree": 1, "disagree": 0, "too_close_to_tell": 2}, "mean_difference": 1.17, "mean_absolute_difference_as_percent_of_the_mean_size": 32.6, "mean_absolute_difference_in_changes_between_members_as_percent_of_their_mean_size": 66.7}}}, {"quantity": "the crystal's ionisation energy through the film's faces, as their mean, in eV", "methods_and_checks": [{"for": ["bare"], "about": "Single points, in VASP unless another code is named, on r²SCAN+rVV10 structures that the learned potential PET-MAD searched, at 0 K with static nuclei. One-shot HSE06 is HSE06's energy and levels on r²SCAN+rVV10's orbitals, without self-consistency. The crystals' ionisation energies in HSE06, one-shot or self-consistent, against 9 from photoemission on oxides and GaN: 7% off on average (our mark is 10%), and 3 are too large in size; the changes between them are 71% off (mark 50%), and 24 of 27 go the right way. This missed our marks. A search with twice the effort, from another seed, found a lower form, by over 0.02 J/m², in 0 of 40 bare films that keep their phase. The largest gain was 0.00 J/m², or 0% of their mean surface energy. The records give the forms so found, but a film with no such start may have missed as much. One-shot gaps are wider than self-consistent ones by 10% in TiO2, 32% in CeO2, and within 5% of them in our other compounds that had both."}, {"for": ["1 × (H2O taken up) on each face", "2 × (H2O taken up) on each face", "1 × (HF taken up) on each face"], "about": "Single points, in VASP unless another code is named, on r²SCAN+rVV10 structures that the learned potential PET-MAD searched, at 0 K with static nuclei. One-shot HSE06 is HSE06's energy and levels on r²SCAN+rVV10's orbitals, without self-consistency. The crystals' ionisation energies in HSE06, one-shot or self-consistent, against 9 from photoemission on oxides and GaN: 7% off on average (our mark is 10%), and 3 are too large in size; the changes between them are 71% off (mark 50%), and 24 of 27 go the right way. This missed our marks. A search with twice the effort, from another seed, found a lower form, by over 0.02 J/m², in 3 of 34 films with an ending or moved ions that keep their phase. The largest gain was 0.09 J/m², or 8% of their mean surface energy. The records give the forms so found, but a film with no such start may have missed as much. With hydrogen on the faces, the levels depend on which of several nearly tied arrangements is lowest. In 33 of our first 94 watered films with several forms, those within 0.1 eV of each other differed by over 0.5 eV in the vacuum's step, and by up to 1.9 eV, or 30% of an ionisation energy. One-shot gaps are wider than self-consistent ones by 10% in TiO2, 32% in CeO2, and within 5% of them in our other compounds that had both."}], "members": [{"member": "bare", "r²SCAN+rVV10": 7.24, "one-shot HSE06": 8.03}, {"member": "1 × (H2O taken up) on each face", "r²SCAN+rVV10": 8.01, "one-shot HSE06": 8.79}, {"member": "2 × (H2O taken up) on each face", "note": "Some of its molecules are on no cation, and its levels depend on how those are turned, so they aren't compared."}, {"member": "1 × (HF taken up) on each face", "r²SCAN+rVV10": 9.77, "one-shot HSE06": 10.55}], "agreement": {"margin": 0.05, "one-shot HSE06 against r²SCAN+rVV10": {"on_each_member's_sign": {"agree": 3, "disagree": 0}, "on_each_pair's_order": {"agree": 3, "disagree": 0}, "mean_difference": 0.783, "mean_absolute_difference_as_percent_of_the_mean_size": 9.4, "mean_absolute_difference_in_changes_between_members_as_percent_of_their_mean_size": 0.4}}}, {"quantity": "the mean surface stress, in N/m", "methods_and_checks": [{"for": ["bare"], "about": "Single points, in VASP unless another code is named, on r²SCAN+rVV10 structures that the learned potential PET-MAD searched, at 0 K with static nuclei. One-shot HSE06 is HSE06's energy and levels on r²SCAN+rVV10's orbitals, without self-consistency. It hasn't been checked against measurements. A search with twice the effort, from another seed, found a lower form, by over 0.02 J/m², in 0 of 40 bare films that keep their phase. The largest gain was 0.00 J/m², or 0% of their mean surface energy. The records give the forms so found, but a film with no such start may have missed as much."}, {"for": ["1 × (H2O taken up) on each face", "2 × (H2O taken up) on each face", "1 × (HF taken up) on each face"], "about": "Single points, in VASP unless another code is named, on r²SCAN+rVV10 structures that the learned potential PET-MAD searched, at 0 K with static nuclei. One-shot HSE06 is HSE06's energy and levels on r²SCAN+rVV10's orbitals, without self-consistency. It hasn't been checked against measurements. A search with twice the effort, from another seed, found a lower form, by over 0.02 J/m², in 3 of 34 films with an ending or moved ions that keep their phase. The largest gain was 0.09 J/m², or 8% of their mean surface energy. The records give the forms so found, but a film with no such start may have missed as much."}], "members": [{"member": "bare", "r²SCAN+rVV10": -2.91}, {"member": "1 × (H2O taken up) on each face", "r²SCAN+rVV10": -1.49}, {"member": "2 × (H2O taken up) on each face", "note": "Some of its molecules are on no cation, and its levels depend on how those are turned, so they aren't compared.", "r²SCAN+rVV10": -1.45}, {"member": "1 × (HF taken up) on each face", "r²SCAN+rVV10": -1.82}]}, {"quantity": "the mean surface energy of its two faces, against free H2O at 0 K, in J/m²", "methods_and_checks": ["Single points, in VASP unless another code is named, on r²SCAN+rVV10 structures that the learned potential PET-MAD searched, at 0 K with static nuclei. One-shot HSE06 is HSE06's energy and levels on r²SCAN+rVV10's orbitals, without self-consistency. r²SCAN+rVV10's adsorption energies of water, with no vibrations, against 10 heats measured on oxides' powders: 39% off on average (our mark is 25%), and 10 are too large in size; the changes between them are 59% off (mark 50%), and 26 of 33 go the right way. This missed our marks. r²SCAN+rVV10's adsorption energies of water and ammonia, with no vibrations, against 6 from thermal desorption off single faces of TiO2 and MgO: 24% off on average (our mark is 25%), and 5 are too large in size; the changes between them are 40% off (mark 50%), and 6 of 6 go the right way. This met our marks. r²SCAN+rVV10's surface energies with water, against 7 measured on powders: 62% off on average (our mark is 25%), and 0 are too large in size; the changes between them are 92% off (mark 50%), and 13 of 17 go the right way. This missed our marks. A search with twice the effort, from another seed, found a lower form, by over 0.02 J/m², in 3 of 34 films with an ending or moved ions that keep their phase. The largest gain was 0.09 J/m², or 8% of their mean surface energy. The records give the forms so found, but a film with no such start may have missed as much."], "members": [{"member": "1 × (H2O taken up) on each face", "r²SCAN+rVV10": 0.54, "r²SCAN": 0.362, "PBEsol": 0.312, "LDA": 0.31, "one-shot HSE06": 0.254}, {"member": "2 × (H2O taken up) on each face", "note": "Some of its molecules are on no cation, and its levels depend on how those are turned, so they aren't compared.", "r²SCAN+rVV10": -0.332, "r²SCAN": -0.401, "PBEsol": -0.538, "LDA": -0.856, "one-shot HSE06": -0.382}], "agreement": {"margin": 0.02, "all methods": {"on_each_member's_sign": {"agree": 2, "disagree": 0}, "on_each_pair's_order": {"agree": 1, "disagree": 0}}, "r²SCAN against r²SCAN+rVV10": {"on_each_member's_sign": {"agree": 2, "disagree": 0}, "on_each_pair's_order": {"agree": 1, "disagree": 0}, "mean_difference": -0.124, "mean_absolute_difference_as_percent_of_the_mean_size": 28.3, "mean_absolute_difference_in_changes_between_members_as_percent_of_their_mean_size": 12.5}, "PBEsol against r²SCAN+rVV10": {"on_each_member's_sign": {"agree": 2, "disagree": 0}, "on_each_pair's_order": {"agree": 1, "disagree": 0}, "mean_difference": -0.217, "mean_absolute_difference_as_percent_of_the_mean_size": 49.8, "mean_absolute_difference_in_changes_between_members_as_percent_of_their_mean_size": 2.5}, "LDA against r²SCAN+rVV10": {"on_each_member's_sign": {"agree": 2, "disagree": 0}, "on_each_pair's_order": {"agree": 1, "disagree": 0}, "mean_difference": -0.377, "mean_absolute_difference_as_percent_of_the_mean_size": 86.5, "mean_absolute_difference_in_changes_between_members_as_percent_of_their_mean_size": 33.7}, "one-shot HSE06 against r²SCAN+rVV10": {"on_each_member's_sign": {"agree": 2, "disagree": 0}, "on_each_pair's_order": {"agree": 1, "disagree": 0}, "mean_difference": -0.168, "mean_absolute_difference_as_percent_of_the_mean_size": 38.5, "mean_absolute_difference_in_changes_between_members_as_percent_of_their_mean_size": 27.1}}}, {"quantity": "the film's energy over the compound's usual crystal, against free H2O at 0 K, in meV per cation", "methods_and_checks": ["Single points, in VASP unless another code is named, on r²SCAN+rVV10 structures that the learned potential PET-MAD searched, at 0 K with static nuclei. One-shot HSE06 is HSE06's energy and levels on r²SCAN+rVV10's orbitals, without self-consistency. r²SCAN+rVV10's adsorption energies of water, with no vibrations, against 10 heats measured on oxides' powders: 39% off on average (our mark is 25%), and 10 are too large in size; the changes between them are 59% off (mark 50%), and 26 of 33 go the right way. This missed our marks. r²SCAN+rVV10's adsorption energies of water and ammonia, with no vibrations, against 6 from thermal desorption off single faces of TiO2 and MgO: 24% off on average (our mark is 25%), and 5 are too large in size; the changes between them are 40% off (mark 50%), and 6 of 6 go the right way. This met our marks. r²SCAN+rVV10's surface energies with water, against 7 measured on powders: 62% off on average (our mark is 25%), and 0 are too large in size; the changes between them are 92% off (mark 50%), and 13 of 17 go the right way. This missed our marks. A search with twice the effort, from another seed, found a lower form, by over 0.02 J/m², in 3 of 34 films with an ending or moved ions that keep their phase. The largest gain was 0.09 J/m², or 8% of their mean surface energy. The records give the forms so found, but a film with no such start may have missed as much."], "members": [{"member": "1 × (H2O taken up) on each face", "r²SCAN+rVV10": 119.9, "r²SCAN": 109.7, "PBEsol": 94.8, "LDA": 63.5, "one-shot HSE06": 129.5}, {"member": "2 × (H2O taken up) on each face", "note": "Some of its molecules are on no cation, and its levels depend on how those are turned, so they aren't compared.", "r²SCAN+rVV10": -75.7, "r²SCAN": -61.4, "PBEsol": -96.0, "LDA": -198.2, "one-shot HSE06": -13.3}], "agreement": {"margin": 3.0, "all methods": {"on_each_member's_sign": {"agree": 2, "disagree": 0}, "on_each_pair's_order": {"agree": 1, "disagree": 0}}, "r²SCAN against r²SCAN+rVV10": {"on_each_member's_sign": {"agree": 2, "disagree": 0}, "on_each_pair's_order": {"agree": 1, "disagree": 0}, "mean_difference": 2.05, "mean_absolute_difference_as_percent_of_the_mean_size": 12.5, "mean_absolute_difference_in_changes_between_members_as_percent_of_their_mean_size": 12.5}, "PBEsol against r²SCAN+rVV10": {"on_each_member's_sign": {"agree": 2, "disagree": 0}, "on_each_pair's_order": {"agree": 1, "disagree": 0}, "mean_difference": -22.7, "mean_absolute_difference_as_percent_of_the_mean_size": 23.2, "mean_absolute_difference_in_changes_between_members_as_percent_of_their_mean_size": 2.5}, "LDA against r²SCAN+rVV10": {"on_each_member's_sign": {"agree": 2, "disagree": 0}, "on_each_pair's_order": {"agree": 1, "disagree": 0}, "mean_difference": -89.4, "mean_absolute_difference_as_percent_of_the_mean_size": 91.5, "mean_absolute_difference_in_changes_between_members_as_percent_of_their_mean_size": 33.8}, "one-shot HSE06 against r²SCAN+rVV10": {"on_each_member's_sign": {"agree": 2, "disagree": 0}, "on_each_pair's_order": {"agree": 1, "disagree": 0}, "mean_difference": 36.0, "mean_absolute_difference_as_percent_of_the_mean_size": 36.8, "mean_absolute_difference_in_changes_between_members_as_percent_of_their_mean_size": 27.0}}}, {"quantity": "the energy of the change from the bare film, against free H2O at 0 K, in eV for each (H2O taken up)", "methods_and_checks": ["Single points, in VASP unless another code is named, on r²SCAN+rVV10 structures that the learned potential PET-MAD searched, at 0 K with static nuclei. One-shot HSE06 is HSE06's energy and levels on r²SCAN+rVV10's orbitals, without self-consistency. r²SCAN+rVV10's adsorption energies of water, with no vibrations, against 10 heats measured on oxides' powders: 39% off on average (our mark is 25%), and 10 are too large in size; the changes between them are 59% off (mark 50%), and 26 of 33 go the right way. This missed our marks. r²SCAN+rVV10's adsorption energies of water and ammonia, with no vibrations, against 6 from thermal desorption off single faces of TiO2 and MgO: 24% off on average (our mark is 25%), and 5 are too large in size; the changes between them are 40% off (mark 50%), and 6 of 6 go the right way. This met our marks. r²SCAN+rVV10's surface energies with water, against 7 measured on powders: 62% off on average (our mark is 25%), and 0 are too large in size; the changes between them are 92% off (mark 50%), and 13 of 17 go the right way. This missed our marks. A search with twice the effort, from another seed, found a lower form, by over 0.02 J/m², in 3 of 34 films with an ending or moved ions that keep their phase. The largest gain was 0.09 J/m², or 8% of their mean surface energy. The records give the forms so found, but a film with no such start may have missed as much."], "members": [{"member": "1 × (H2O taken up) on each face", "r²SCAN+rVV10": -1.295, "r²SCAN": -1.212, "PBEsol": -1.073, "LDA": -1.324, "one-shot HSE06": -1.091}, {"member": "2 × (H2O taken up) on each face", "note": "Some of its molecules are on no cation, and its levels depend on how those are turned, so they aren't compared.", "r²SCAN+rVV10": -1.234, "r²SCAN": -1.119, "PBEsol": -1.109, "LDA": -1.447, "one-shot HSE06": -0.974}], "agreement": {"margin": 0.03, "all methods": {"on_each_member's_sign": {"agree": 2, "disagree": 0}, "on_each_pair's_order": {"agree": 0, "disagree": 1}}, "r²SCAN against r²SCAN+rVV10": {"on_each_member's_sign": {"agree": 2, "disagree": 0}, "on_each_pair's_order": {"agree": 1, "disagree": 0}, "mean_difference": 0.099, "mean_absolute_difference_as_percent_of_the_mean_size": 7.8, "mean_absolute_difference_in_changes_between_members_as_percent_of_their_mean_size": 52.5}, "PBEsol against r²SCAN+rVV10": {"on_each_member's_sign": {"agree": 2, "disagree": 0}, "on_each_pair's_order": {"agree": 0, "disagree": 1}, "mean_difference": 0.173, "mean_absolute_difference_as_percent_of_the_mean_size": 13.7, "mean_absolute_difference_in_changes_between_members_as_percent_of_their_mean_size": 159.0}, "LDA against r²SCAN+rVV10": {"on_each_member's_sign": {"agree": 2, "disagree": 0}, "on_each_pair's_order": {"agree": 0, "disagree": 1}, "mean_difference": -0.121, "mean_absolute_difference_as_percent_of_the_mean_size": 9.6, "mean_absolute_difference_in_changes_between_members_as_percent_of_their_mean_size": 301.6}, "one-shot HSE06 against r²SCAN+rVV10": {"on_each_member's_sign": {"agree": 2, "disagree": 0}, "on_each_pair's_order": {"agree": 1, "disagree": 0}, "mean_difference": 0.232, "mean_absolute_difference_as_percent_of_the_mean_size": 18.3, "mean_absolute_difference_in_changes_between_members_as_percent_of_their_mean_size": 91.8}}}]}